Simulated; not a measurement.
{"formula": "SrHfO3", "space_group": "Cmcm", "property": "dielectric response", "method": {"name": "r²SCAN perturbation theory, at 0 K", "program": "dft", "known_error": "In our tests against measurements, in r²SCAN, electronic permittivities under 5, in transition metals' compounds, were typically 10% off (4 crystals)."}, "notes": ["The indices and the reflectance, at normal incidence, hold well below the gap and above the vibrations, and the polarisability is by Clausius and Mossotti's relation. A single permittivity is a mean over directions, and the single index and the reflectance follow from the mean electronic permittivity. The principal indices are listed lowest first, and the birefringence is their spread.", "Tensors have x along a and y in the plane of a and b, and a Born tensor is that of the atom at its site's listed position, with a row for each direction of the field. An element's sites are numbered in the structure's order.", "The listed frequencies are harmonic, at Γ and transverse, with each degenerate set given once, and a negative one is imaginary. Stability away from Γ wasn't calculated.", "The values leave out spin–orbit coupling.", "The remaining notes are on the crystal's structure and ground state.", "The gap in r²SCAN is typically 20 to 30% too narrow, by our tests."], "values": {"static_permittivity": null, "electronic_permittivity": 4.08, "ionic_permittivity": null, "refractive_index": 2.02, "principal_refractive_indices": [2.014, 2.017, 2.031], "birefringence": 0.017, "reflectance_below_the_gap": 0.114, "electronic_polarisability_Å3_per_formula_unit": 8.27, "static_permittivity_tensor": null, "electronic_permittivity_tensor": [[4.05, 0, 0], [0, 4.12, 0], [0, 0, 4.07]], "born_charges_e": [{"site": "Sr1", "mean": 2.51, "tensor": [[2.54, 0, 0], [0, 2.45, 0], [0, 0, 2.55]]}, {"site": "Sr2", "mean": 2.51, "tensor": [[2.31, 0, 0], [0, 2.77, 0], [0, 0, 2.45]]}, {"site": "Hf", "mean": 5.63, "tensor": [[5.62, -0.19, -0.25], [0.22, 5.65, -0.01], [0.31, 0, 5.61]]}, {"site": "O1", "mean": -2.72, "tensor": [[-1.84, 0, 0], [0, -4.45, -0.02], [0, -0.01, -1.85]]}, {"site": "O2", "mean": -2.71, "tensor": [[-4.36, 0, 0], [0, -1.92, -0.08], [0, -0.09, -1.87]]}, {"site": "O3", "mean": -2.71, "tensor": [[-1.85, -0.05, 0], [-0.02, -1.89, 0], [0, 0, -4.4]]}], "infrared_active_frequencies_cm-1": [81, 82, 85, 103, 115, 124, 135, 167, 175, 195, 199, 207, 214, 215, 224, 231, 234, 255, 293, 300, 328, 352, 431, 529, 532, 544, 548], "permittivity_that_each_adds": null, "other_optical_frequencies_cm-1": [-77, 92, 92, 101, 106, 112, 123, 127, 132, 156, 168, 198, 244, 244, 291, 295, 304, 317, 399, 409, 410, 444, 510, 519, 592, 597, 600, 757, 795, 824], "highest_polar_longitudinal_frequency_cm-1": 722}, "structure": {"cell": {"a": 8.131, "b": 8.225, "c": 8.182}, "sites": [["Sr", "4c", 0, 0.0065, 0.25], ["Sr", "4c", 0, 0.5101, 0.25], ["Hf", "8d", 0.25, 0.25, 0], ["O", "8e", 0.2143, 0, 0], ["O", "8f", 0, 0.2833, 0.0434], ["O", "8g", 0.2053, 0.746, 0.25]], "relaxed_in": "r²SCAN", "starting_structure": "a calculated one from the Materials Project"}, "ground_state": {"method": "r²SCAN", "program": "dft", "energy_above_hull_meV_per_atom": 0, "magnetic_order": "none"}, "notes_on_the_results": {"notes": ["The static permittivity is too unsure to count as a result. A vibration at Γ is imaginary, at 77i cm⁻¹, so in r²SCAN the crystal would distort, unless zero-point motion or heat holds it. The ions' response holds only at a minimum. Moving the atoms along the vibration at 77i cm⁻¹ would lower the space group to P2_1/m. As calculated, the static permittivity would be 38.8 along a, 34.8 along b and 34.6 along c, with a mean of 36.1.", "The lowest optical vibration's kinetic energy is 78% O and 22% Sr, and the highest one's 100% O.", "By site, the lowest vibration's kinetic energy is 41% O1, 38% O3 and 16% Sr2.", "The structure's symmetry forbids piezoelectricity."]}, "run_times": {"this_property": ["r²SCAN DFPT Γ-point phonons, permittivity and Born charges with their ground state (20 atoms, 32 k-points, 144-point k-mesh for the field's response in a reduced basis): 4.7 min on 16 vCPUs (AMD EPYC)."]}}